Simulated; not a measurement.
{"formula": "ZrRe2", "space_group": "P6_3/mmc", "property": "phonon-limited electrical resistivity", "method": {"name": "Harmonic phonons and their coupling to the electrons by linear response in PBEsol, with spin–orbit coupling, and then the Boltzmann equation, whose result our own script scales to the converged plasma energy", "program": "dft", "known_error": "In our tests on 16 heavy metals it gave 0.6 to 1.3 times the measured resistivities, and typically 0.85 times."}, "notes": ["Its metals are perfectly ordered here, and a real alloy of them may not be. The resistivity is the ordered model's. Scattering by disorder is left out, and can far outweigh the phonons', so the disordered alloy's may be many times higher.", "The mesh of phonons stands for a supercell 16 Å wide. The electrons' smearing of 0.4 eV, with which the phonons were calculated, can hide a weak charge-density wave. For the sums over the Fermi surface, the phonons and their coupling were interpolated onto a much denser mesh.", "The resistivity that is given without an axis is the inverse of the conductivity's mean over directions, the mean free path is a mean too, and the plasma energy a root mean square.", "In our tests on 19 superconductors, which were without spin–orbit coupling, λ in PBEsol missed the value inferred from experiment by a factor of 1.4 on average.", "It's in PBEsol since we don't run r²SCAN's linear response with spin–orbit coupling."], "caution": "Some of these results are doubtful; see the notes after them.", "values": {"resistivity_300K_microohm_cm": 92, "resistivity_by_axis_300K_microohm_cm": {"a": 94, "c": 89}, "resistivity_rise_300K_percent_per_K": 0.36, "resistivity_77K_microohm_cm": 16, "resistivity_of_8nm_wire_along_best_of_three_axes_300K_microohm_cm": 100, "current_weighted_mean_free_path_300K_nm": 1.6, "drude_lifetime_300K_fs": 5.0, "electronic_thermal_conductivity_by_wiedemann_franz_300K_W_per_m_K": 7.9, "plasma_energy_eV": 3.3, "plasma_energy_by_axis_eV": {"a": 3.2, "c": 3.4}, "root_mean_square_fermi_speed_1e6_m_per_s": 0.27, "states_of_both_spins_at_fermi_level_per_eV_per_atom": 0.98, "electron_phonon_coupling_lambda": 0.88, "transport_electron_phonon_coupling": 0.91, "phonon_energy_below_which_half_of_the_transport_coupling_lies_meV": 15, "phonon_energy_below_which_half_of_the_resistivity_at_77K_lies_meV": 14}, "measured": ["Measured: electron–phonon coupling constant 0.69 (hexagonal C14 Laves (MgZn2-type), by McMillan's formula, heat capacity and Tc with McMillan inversion).", "Measured: electron–phonon coupling constant 0.7 (hexagonal MgZn2-type C14 Laves phase, ceramic, by McMillan's formula, specific heat with McMillan formula)."], "structure": {"cell": {"a": 5.274, "c": 8.651}, "sites": [["Zr", "4f", "1/3", "2/3", 0.0621], ["Re", "2a", 0, 0, 0], ["Re", "6h", 0.8286, 0.6572, 0.25]], "relaxed_in": "r²SCAN", "starting_structure": "a calculated one from the Materials Project"}, "ground_state": {"method": "r²SCAN", "program": "dft", "energy_above_hull_meV_per_atom": 0, "magnetic_order": "none"}, "notes_on_the_results": {"notes": ["The values aren't for the structure given, but for the one to which it relaxes again in PBEsol without spin–orbit coupling, where its volume is 1.7% smaller.", "The density of states is averaged over much less than 0.1 eV, and a mean over that range differs from it.", "In μΩ cm, the resistivity is 1207 times the transport coupling, λ_tr, over the square of the plasma energy in eV, times 0.97 for how fully 300 K excites the phonons, and times 0.92 for the rest: the current favours the states that scatter least, and the bands change within kT of the Fermi level. The rise with temperature and the value at 77 K are by Ziman's formula, which at 77 K lay 10 to 80% above the full Boltzmann equation in our tests.", "The mean free path is so short that a real crystal's resistivity would begin to saturate, below the value given. The wire is a square one along c, the best of three directions at right angles, whose walls scatter every electron diffusely. Wires in other directions may differ: in our two tests on cubic metals, they gave up to 7% more in NiAl, and about twice as much in ReO₃.", "The mean free path isn't scaled to the converged plasma energy, and its convergence with the mesh for the Fermi surface wasn't checked. With an eighth of the points on the mesh for the Fermi surface, the resistivity comes out within 1%, and the wire's differs by 1%. The full mesh's density of states is within 3% of the converged one. The phonons' own mesh wasn't refined. At q = (0.5, 0, 0) and q = (0.5, 0, 0.5) in the reciprocal axes of the cell that is given, where a distortion would double the primitive cell, the phonons are merely interpolated, so an instability there could be missed."]}, "run_times": {"this_property": ["PBEsol single point, 2 runs (12 atoms): 9 s (75 k-points) and 35 s (600 k-points) on 4 vCPUs (Intel Xeon).", "PBEsol relaxation (12 atoms, 245 k-points, 5 steps): 28 s on 4 vCPUs (Intel Xeon).", "PBEsol+SOC DFPT electron–phonon coupling with its ground state, Boltzmann resistivity and Eliashberg equations (12 atoms, 144 k-points, 18-point q-mesh, 3,888-point fine k- and q-mesh): 74 min on 60 vCPUs (Intel Xeon).", "Together these used 74 vCPU-hours."]}}